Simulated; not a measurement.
{"material": "amorphous Si₂₉As₂₇Ge₉Se₃₅", "nominal_atomic_percent": {"As": 27.0, "Ge": 9.0, "Se": 35.0, "Si": 29.0}, "how_its_cells_were_made": "A learned potential (a NEP) cooled 6 melts of about 100 atoms (starting temperature 1200 K) at 0.7 K/ps, under 0.3 GPa, and another, PET-MAD, annealed them. VASP, in r²SCAN+rVV10 without spin, then relaxed each glass's atoms and volume at 0 K. The melts were cooled under a load, which was chosen to bring six trial glasses near their measured densities. So fast a quench leaves more disorder than a real glass has, and the composition may really crystallise or unmix.", "cell": "Number 4 of 6. One cell's values scatter about the glass's.", "atoms_in_the_cell": {"As": 28, "Ge": 9, "Se": 36, "Si": 30}, "structure": {"method": "A learned potential's quench, last relaxed in r²SCAN+rVV10 by our DFT code.", "cubic_cell_side_angstrom": 14.051, "positions_angstrom": {"As": [[12.98, 0.76, 10.99], [6.06, 12.85, 4.17], [12.18, 4.4, 11.19], [3.89, 14.04, 4.51], [6.33, 9.52, 0.32], [0.29, 12.95, 12.05], [12.85, 2.56, 12.72], [13.81, 4.23, 9.34], [4.85, 12.68, 0.69], [10.88, 8.4, 4.36], [0.97, 3.83, 12.94], [1.21, 0.87, 7.97], [0.62, 11.76, 9.77], [2.38, 12.47, 5.81], [5.44, 12.28, 8.19], [5.62, 8.87, 12.06], [10.94, 5.33, 6.56], [3.49, 4.44, 8.39], [9.66, 12.27, 9.64], [7.17, 9.11, 5.1], [3.87, 9.61, 3.27], [3.38, 2.01, 8.25], [13.98, 6.05, 3.92], [7.18, 11.81, 0.5], [9.86, 12.85, 12.03], [2.54, 13.3, 9.28], [3.04, 9.24, 7.81], [5.21, 8.22, 8.47]], "Ge": [[4.58, 1.89, 6.15], [2.47, 14.04, 11.66], [1.56, 0.54, 3.23], [1.43, 6.0, 8.28], [7.55, 7.83, 2.0], [5.23, 4.36, 5.44], [9.56, 1.8, 5.03], [0.18, 10.42, 6.61], [12.78, 7.51, 9.69]], "Se": [[8.98, 4.92, 9.34], [4.02, 5.86, 11.74], [2.53, 4.51, 2.54], [13.41, 8.05, 7.19], [6.07, 13.56, 11.38], [10.14, 9.16, 7.54], [8.93, 8.58, 10.93], [11.16, 2.02, 8.15], [0.75, 9.23, 4.36], [9.21, 2.15, 11.49], [9.61, 5.16, 2.94], [13.03, 6.61, 1.76], [7.1, 5.47, 6.49], [5.95, 2.75, 10.51], [9.89, 11.82, 2.93], [4.06, 6.49, 5.1], [12.45, 11.58, 5.39], [12.83, 10.15, 1.55], [11.78, 0.66, 4.6], [2.44, 1.1, 1.01], [7.72, 5.46, 12.69], [11.93, 13.82, 0.89], [10.38, 10.8, 13.24], [5.2, 6.42, 1.07], [8.93, 1.41, 2.59], [1.32, 12.36, 2.2], [12.35, 9.71, 10.49], [1.21, 7.69, 10.44], [9.65, 7.92, 0.76], [8.88, 12.31, 6.34], [6.81, 1.4, 6.83], [6.17, 3.51, 3.35], [5.07, 3.05, 14.0], [2.52, 9.69, 13.8], [13.46, 2.6, 2.2], [0.11, 3.23, 5.95]], "Si": [[4.06, 11.09, 6.72], [8.19, 10.2, 7.01], [2.18, 9.86, 10.03], [4.7, 4.27, 1.85], [10.46, 3.29, 9.96], [5.55, 5.15, 13.24], [7.82, 3.92, 11.02], [6.78, 13.18, 6.41], [5.35, 10.64, 4.8], [12.32, 6.92, 5.49], [10.23, 10.05, 9.69], [6.57, 10.25, 8.69], [10.63, 14.04, 2.79], [3.71, 10.32, 11.9], [5.86, 7.41, 6.27], [10.88, 6.99, 2.46], [3.94, 3.89, 10.6], [2.12, 11.1, 3.85], [7.29, 10.15, 10.91], [1.41, 3.08, 1.11], [12.6, 9.97, 3.83], [12.48, 3.76, 7.41], [4.25, 10.42, 1.08], [7.64, 12.09, 12.2], [13.0, 3.91, 4.03], [0.59, 2.05, 9.9], [11.22, 11.68, 1.1], [4.27, 12.61, 12.41], [2.28, 2.42, 11.51], [10.72, 3.97, 4.58]]}}, "density": {"method": "The volume that VASP's r²SCAN+rVV10 gave after the learned potential's quench.", "known_error": "It was about 4% under the measured density in 32 chalcogenide glasses and films.", "g_per_cm3": 3.85}, "thermal_conductivity": {"method": "Calculated by the harmonic theory of Allen and Feldman, in r²SCAN+rVV10 without spin, by our plane-wave PAW DFT code. That relaxed the cell's atoms again at its volume, to 0.003 eV/Å, and found its force constants by perturbation theory, at 300 eV and Γ. They were interpolated to 4×4×4 wavevectors. The long-ranged forces of the Born charges are left out in this cell, where the filled and empty levels at that k-point, which may be a defect's, lie within 0.5 eV, and the levels there are smeared by 0.05 eV. A mode's diffusivity sums its couplings to the others by the heat flux, and we gave that sum's delta function a Gaussian's standard deviation of 0.53 meV, which is four spacings of the lower half of the modes. The modes have Bose–Einstein statistics, and the structure is frozen at every temperature. Anharmonicity, the long free paths of sound waves, any electrons' heat and a film's interfaces are left out.", "known_error": "It usually reads low, and it failed its check on changes. For about 35 chalcogenide glasses and films at room temperature, it gave a median of about 0.75 of the measured value, and 0.6 to 1.15 for eight in ten. Most bulk selenides read about 0.7, as did Ge₂Sb₂Te₅, the best-measured film, while one laboratory's films and two Te-rich glasses mostly read high. It followed the changes among bulk Ge–Ga–Se glasses, but among like tellurides it did worse than assuming none. Other temperatures are unchecked, and many such glasses soften or crystallise below 600 K.", "at_300_k_w_per_m_k": 0.182, "along_x_y_and_z_at_300_k_w_per_m_k": [0.182, 0.174, 0.19], "by_temperature_w_per_m_k": {"100 K": 0.157, "150 K": 0.17, "200 K": 0.176, "250 K": 0.18, "300 K": 0.182, "400 K": 0.184, "500 K": 0.185, "600 K": 0.186}}, "run_times": ["r²SCAN+rVV10 relaxation, perturbation theory and Allen–Feldman sums in our DFT code (103 atoms): 1,091 s on 16 vCPUs (AMD EPYC)."]}